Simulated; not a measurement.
{"material": "amorphous Al₆₄Zr₃₀Hf₆ oxide", "family": "optical oxide films and glasses", "design": {"base": "Al", "second": "Zr", "second_percent": 30, "third": "Hf", "third_percent": 6, "fourth": null, "fourth_percent": 0}, "nominal_atomic_percent": {"Al": 23.88, "Hf": 2.24, "O": 62.69, "Zr": 11.19}, "method": "One cell of this glass, which learned potentials quenched from the melt and DFT then relaxed. One cell's values scatter about the glass's. Springs kept the hot anions from pairing. So fast a quench leaves more disorder than a real glass has, and the composition may really crystallise or unmix. VASP then calculated the cells in r²SCAN+rVV10 at one k-point, without spin. A cell counts as relaxed if no force is over 0.15 eV/Å. A learned potential proposes how the ions follow a strain or a field, and directions in which it slides are pinned. That can leave one cell's modulus a fifth too high. The moduli are Voigt's averages, an upper bound. Neighbours are counted within 1.32 times the cation's usual distance to its three nearest anions, and their means are over the cations. The mean bond length averages each kind of bond's median. The formation energy is from the elements' crystals and molecules, whose runs had their own cutoff and k-meshes, with no correction. The electrons' responses are plain r²SCAN's. The spectrum is of independent electrons on a finer mesh, with the empty bands raised by HSE06's shift. Tauc's line is fitted where α is 30,000 to 200,000 per cm, and no gap is given where it ends well below the cells' lowest transitions. The index is at 633 nm, from ε∞ in a finite field, with that spectrum's dispersion.", "check_against_measurements": {"summary": "Against measurements on dense films and bulk glasses of oxides and oxynitrides, this method's mean error, and its root-mean-square error in a change, were: density 1% low and 5% (45 cases); Young's modulus 18% low and 21% (29 cases); index 1% high and 3% (34 cases); dielectric constant κ 3% low and 37% (76 cases); Tauc gap 13% low and 23% (31 cases, and 1 with no value). Over amorphous materials of all sorts, they were 1% high and 2% for 50 bond lengths, and 1% high and 13% for 53 coordination numbers. No formation energy or thermal conductivity was compared.", "properties": {"density": {"bar": "met", "least_change_taken_as_resolved": "12%"}, "Young's modulus": {"bar": "missed, with an error in a change of 21% (23% among films), against a bar of 11% and 64% for predicting no change", "least_change_taken_as_resolved": "26%"}, "refractive index": {"bar": "missed, with an error in a change of 4.1% among films, against a bar of 3.5% and 19% for predicting no change", "least_change_taken_as_resolved": "7%"}, "dielectric constant κ": {"bar": "missed, with an error in a change of 37% (45% among films), against a bar of 15% and 90% for predicting no change", "least_change_taken_as_resolved": "57%"}, "Tauc gap": {"bar": "missed, with an error in a change of 23%, against a bar of 9% and 39% for predicting no change", "least_change_taken_as_resolved": "26%"}, "mean bond length": {"bar": "missed, with an error in a change of 2.7% among films, against a bar of 2% and 22% for predicting no change", "least_change_taken_as_resolved": "4%"}, "mean coordination number": {"bar": "missed, with an error in a change of 13% (15% among films), against a bar of 10% and 69% for predicting no change", "least_change_taken_as_resolved": "17%"}}}, "known_limit": "In the comparison with measurements, five of nine films with much La or Zr had a calculated κ of 1.6 to 1.8 times the measured one, though two of LaLuO₃ had a third too little. So a rise in κ that comes from adding either may not be real.", "atoms_in_the_cell": {"Al": 24, "Hf": 2, "O": 62, "Zr": 11}, "density_g_per_cm3": 4.387, "youngs_modulus_gpa": 128.524, "mean_coordination": 5.324, "mean_bond_length_angstrom": 1.946, "formation_energy_ev_per_atom": -3.361, "static_dielectric_constant": 13.873, "refractive_index": 1.884, "tauc_gap_ev": 5.483, "bulk_modulus_gpa": 76.582, "shear_modulus_gpa": 52.661, "electronic_dielectric_constant": 3.465, "hse06_gap_between_levels_at_gamma_ev": 5.411, "failures": [], "structure_from_the_learned_potential": {"cubic_cell_side_angstrom": 10.449, "positions_angstrom": {"Al": [[1.476, 9.163, 4.21], [0.973, 0.356, 1.967], [6.043, 6.511, 0.568], [4.47, 5.29, 3.05], [1.405, 7.425, 8.426], [4.604, 1.667, 4.612], [2.85, 2.705, 2.424], [6.027, 2.074, 2.181], [9.486, 9.684, 8.151], [6.745, 10.085, 4.122], [8.889, 1.111, 0.422], [5.777, 4.576, 5.628], [10.228, 2.396, 8.304], [5.049, 4.008, 0.413], [5.707, 1.877, 8.824], [9.192, 0.102, 5.351], [7.053, 6.848, 4.177], [3.142, 3.105, 6.341], [10.379, 2.458, 3.153], [1.251, 10.151, 9.649], [7.813, 4.182, 7.598], [7.899, 3.615, 10.363], [4.411, 10.14, 2.637], [7.67, 2.271, 5.039]], "Hf": [[2.912, 2.773, 9.2], [1.685, 0.506, 6.656]], "O": [[0.873, 9.106, 8.232], [0.511, 10.402, 5.098], [2.357, 6.614, 7.21], [4.543, 9.165, 1.098], [6.15, 0.155, 2.272], [8.473, 9.73, 3.832], [4.115, 1.503, 2.758], [10.235, 6.794, 7.561], [9.986, 0.067, 9.763], [8.202, 10.02, 0.993], [3.853, 4.855, 9.934], [9.3, 2.052, 4.462], [7.443, 2.315, 1.096], [0.405, 9.355, 2.736], [3.052, 1.478, 5.521], [4.607, 6.444, 1.63], [7.809, 5.772, 8.388], [9.526, 3.824, 7.486], [1.732, 6.252, 1.758], [0.866, 6.009, 9.494], [4.956, 10.336, 4.517], [9.933, 0.845, 7.32], [7.278, 3.708, 5.982], [2.299, 3.017, 0.797], [3.003, 4.297, 7.741], [5.623, 7.258, 9.443], [3.014, 9.089, 3.157], [1.565, 1.64, 3.077], [2.074, 4.316, 5.474], [7.596, 6.755, 5.867], [8.218, 8.456, 8.822], [10.36, 5.356, 5.38], [2.583, 9.259, 5.755], [0.897, 7.509, 4.47], [4.595, 3.357, 5.309], [5.02, 7.991, 6.889], [2.993, 4.284, 3.124], [4.78, 2.359, 10.297], [4.334, 2.193, 7.764], [6.333, 2.113, 3.929], [6.587, 4.872, 0.285], [10.057, 1.461, 1.69], [5.147, 3.724, 2.121], [1.941, 9.947, 0.768], [5.973, 5.463, 4.092], [6.92, 3.191, 8.752], [5.508, 5.468, 7.122], [1.389, 2.534, 7.093], [9.253, 4.855, 0.262], [2.213, 0.843, 8.779], [3.541, 6.52, 4.202], [0.328, 4.121, 2.69], [9.09, 2.398, 9.689], [7.243, 7.633, 1.134], [6.32, 0.285, 9.247], [10.013, 7.789, 0.553], [2.802, 7.684, 9.62], [9.123, 9.047, 6.461], [8.676, 6.999, 3.54], [7.451, 0.617, 5.643], [0.958, 3.507, 9.267], [6.103, 8.306, 4.071]], "Zr": [[1.518, 5.515, 3.946], [6.423, 9.458, 0.284], [4.178, 8.251, 5.104], [9.04, 8.505, 2.148], [0.862, 4.614, 0.661], [0.931, 4.797, 7.142], [9.636, 7.23, 5.557], [9.326, 6.615, 9.581], [2.897, 7.842, 1.16], [6.814, 7.414, 7.649], [3.989, 6.107, 8.319]]}}, "structure_relaxed_by_dft": {"cubic_cell_side_angstrom": 10.433, "positions_angstrom": {"Al": [[1.478, 9.154, 4.206], [0.989, 0.373, 1.961], [6.037, 6.503, 0.564], [4.458, 5.28, 3.035], [1.393, 7.409, 8.407], [4.597, 1.662, 4.609], [2.861, 2.698, 2.421], [6.019, 2.069, 2.182], [9.454, 9.671, 8.163], [6.741, 10.069, 4.113], [8.879, 1.119, 0.433], [5.762, 4.579, 5.609], [10.204, 2.386, 8.291], [5.038, 3.992, 0.406], [5.702, 1.868, 8.798], [9.169, 0.097, 5.388], [7.044, 6.83, 4.149], [3.132, 3.097, 6.323], [10.371, 2.463, 3.164], [1.258, 10.117, 9.633], [7.793, 4.187, 7.583], [7.889, 3.612, 10.351], [4.416, 10.114, 2.63], [7.661, 2.278, 5.036]], "Hf": [[2.906, 2.758, 9.181], [1.682, 0.498, 6.652]], "O": [[0.853, 9.085, 8.219], [0.496, 10.363, 5.109], [2.349, 6.603, 7.19], [4.554, 9.141, 1.092], [6.154, 0.15, 2.268], [8.468, 9.694, 3.859], [4.121, 1.493, 2.752], [10.21, 6.787, 7.553], [9.983, 0.077, 9.757], [8.206, 10.008, 1.006], [3.832, 4.836, 9.922], [9.291, 2.054, 4.468], [7.431, 2.312, 1.101], [0.419, 9.358, 2.728], [3.044, 1.473, 5.506], [4.6, 6.432, 1.619], [7.788, 5.774, 8.374], [9.5, 3.815, 7.478], [1.733, 6.248, 1.753], [0.866, 5.986, 9.476], [4.955, 10.317, 4.513], [9.899, 0.839, 7.303], [7.264, 3.718, 5.967], [2.296, 2.989, 0.796], [2.992, 4.286, 7.723], [5.617, 7.241, 9.422], [3.017, 9.07, 3.149], [1.571, 1.646, 3.087], [2.059, 4.302, 5.457], [7.576, 6.745, 5.842], [8.188, 8.454, 8.856], [10.323, 5.357, 5.37], [2.589, 9.253, 5.743], [0.89, 7.507, 4.461], [4.586, 3.355, 5.295], [5.012, 7.999, 6.887], [2.982, 4.281, 3.107], [4.772, 2.342, 10.273], [4.324, 2.181, 7.742], [6.33, 2.111, 3.924], [6.573, 4.862, 0.286], [10.049, 1.474, 1.697], [5.129, 3.708, 2.113], [1.958, 9.944, 0.767], [5.964, 5.447, 4.067], [6.897, 3.198, 8.737], [5.49, 5.478, 7.095], [1.379, 2.524, 7.081], [9.244, 4.838, 0.254], [2.209, 0.825, 8.752], [3.536, 6.508, 4.189], [0.326, 4.122, 2.688], [9.063, 2.39, 9.668], [7.248, 7.617, 1.12], [6.342, 0.29, 9.22], [10.023, 7.789, 0.545], [2.784, 7.678, 9.599], [9.062, 9.023, 6.489], [8.666, 6.976, 3.513], [7.429, 0.627, 5.644], [0.954, 3.481, 9.254], [6.09, 8.289, 4.046]], "Zr": [[1.511, 5.511, 3.939], [6.433, 9.442, 0.276], [4.18, 8.237, 5.094], [9.046, 8.498, 2.151], [0.875, 4.602, 0.661], [0.92, 4.784, 7.127], [9.611, 7.226, 5.548], [9.306, 6.607, 9.574], [2.898, 7.835, 1.162], [6.805, 7.425, 7.632], [3.972, 6.097, 8.305]]}}, "run_times": ["melt and quench on the learned potential PET-MAD-S 1.6 (with VASP's single points, to correct its pressure), 5 runs (99 to 102 atoms): 4,754 to 8,973 s each on 4 vCPUs (AMD EPYC, Intel Xeon).", "r²SCAN+rVV10 relaxation in VASP, 6 runs (99 to 102 atoms): 243 to 567 s each on 16 vCPUs (AMD EPYC, Intel Xeon).", "r²SCAN response to a field in VASP, 4 runs (99 to 102 atoms): 1,210 to 1,593 s each on 16 vCPUs (AMD EPYC).", "r²SCAN+rVV10 force constants in VASP, 4 runs (99 to 102 atoms): 518 to 716 s each on 16 vCPUs (AMD EPYC).", "r²SCAN+rVV10 elastic constants in VASP, 6 runs (99 to 102 atoms): 618 to 1,150 s each on 16 vCPUs (AMD EPYC, Intel Xeon).", "HSE06 levels in VASP, 4 runs (99 to 102 atoms): 132 to 271 s each on 16 vCPUs (AMD EPYC, Intel Xeon).", "r²SCAN optical spectrum in VASP, 4 runs (99 to 102 atoms): 472 to 693 s each on 16 vCPUs (AMD EPYC).", "melt and quench on the learned potential PET-MAD-S 1.6 (102 atoms): 4,996 s on 4 vCPUs (AMD EPYC)."]}